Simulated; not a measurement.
{"property": "adsorption energy", "adsorbate": "Ru(C6H6)(chd)", "adsorbate_name": "(benzene)(1,3-cyclohexadiene)ruthenium", "adsorbate_formula": "C12H14Ru", "surface": "dried amorphous SiO₂, with strained, exposed Si and 1.4 free OH per nm²", "series": ["Adsorption of compounds of Ru on dried amorphous SiO₂, with strained, exposed Si and 1.4 free OH per nm², changing the ligands", "Adsorption of Ru(C6H6)(chd) on amorphous SiO₂, changing how the surface is ended"], "definition": "The energy of the slab with one adsorbate, less those of the relaxed clean slab and the free adsorbate, so that a negative one means binding. It has no zero-point, thermal or spin–orbit term.", "method": "Plane-wave PAW DFT, with a dipole correction and Gaussian smearing of 0.01 eV, extrapolated to none. r²SCAN+rVV10 relaxed the slabs at a cutoff of 570 eV with the Γ point. rev-vdW-DF2, RPBE-D3, HSE06-D3 and ωB97M-V are self-consistent single points on those structures, at 510 eV (570 for ωB97M-V). D3 is the dftd3 library's, with zero damping for RPBE and Becke–Johnson damping for HSE06. The free adsorbate is in a box, at Γ, relaxed from a conformer that the learned potential OrbMol chose. The DFT code's cutoffs are the middle of a smooth edge, and its single points have its search for lower electronic states. The slab's runs have no spin, and that with the adsorbate was tested for a magnetic state.", "slab": "The slab was cut from a glass that the learned potential PET-MAD-S 1.6 quenched from the melt, and that r²SCAN+rVV10 relaxed to zero stress. Its lower part is held, and the cut bonds there are capped with H or OH. That potential chose which silanols to condense, and annealed the top, and r²SCAN+rVV10 then chose among several forms. Its cell has 58 O, 29 Si and 8 H, and one adsorbate on one side, which is 0.69 per nm².", "search": "The learned potential PET-MAD with D3 and another learned potential proposed poses from 240 starts and 48 further moves. DFT took a few steps in 14 trials, and went on to relax 4. The search was for the whole molecule, and didn't look for its reactions, whose products may lie much lower. A further search with PET-MAD, from 80 more starts, let the molecule's ligands slip on its metal, and DFT's trials include its best whole poses. Starts were put in contact, so a barrier may lie between the gas and a structure here.", "known_errors": "Against 14 measured energies of small molecules on hydroxylated silica, r²SCAN+rVV10 failed our check. It missed them by 0.51 eV on average (95% of their mean), mostly binding too strongly, and changes between like cases by 0.30 eV (326%). The other methods' errors in the energies were 83% in rev-vdW-DF2, 78% in RPBE-D3, 101% in HSE06-D3 and 93% in ωB97M-V. All but one of those cases set a powder against the best site of a small patch of glass, which has deep hollows and strained Si. They leave out additions across a Si–O bond, by a rule made after the first results. On quartz, the one crystal, r²SCAN+rVV10's error was 5%. None of those adsorbates had Ru. In 76 adsorptions of molecules on silicon and, less often, its oxide and nitride, mostly weak ones, the mean differences from our values corrected to CCSD(T) were 8% (0.05 eV) for r²SCAN+rVV10, 10% for rev-vdW-DF2, 12% for ωB97M-V, 15% for RPBE-D3 and 17% for HSE06-D3. In 70 random cases, two searches that were at least as thorough as this one differed by over 0.05 eV in five (by up to 1.2 eV, or about 50%), and in a sixth only one of them found a minimum with the molecule whole. So a lower structure is missed in a few per cent or more. In 25 cases, 1.3 to 2 times the area moved the energy by 0.02 eV on average (1%), and 0.19 at most. In 27 cases on nine crystalline faces, a slab half as thick again moved it by 0.01 eV on average (1%) and 0.08 at most, but on rutile TiO₂(110) the thickness moved it by up to 0.3 eV (12%). ", "notes": ["A ligand has slipped or loosened, so that 9 of the molecule's 10 Ru–C bonds are still near a normal length.", "This is one patch of 1.5 nm² of one glass, whose sites differ from each other and from other patches'. It has strained small rings, and hollows about 5 Å deep. Its two silanols are a vicinal pair, with no hydrogen bond. One top Si is strongly flattened, and may be unusually reactive.", "The energies here count from a higher, metastable form."], "in_r²SCAN+rVV10": {"geometry": {"about": "A bond here is a distance within 0.4 Å of the sum of two covalent radii, or 0.3 Å with H.", "binding": "1 of its C is bonded to 1 Si of the surface. Within the adsorbate 1 Ru–H bond formed.", "bonds_to_the_surface": {"adsorbate C (which had bonds to 2 C, 1 H and 1 Ru) to surface Si (which had bonds to 4 O)": {"ang": [1.93], "bond_index_ICOBI": [0.65]}}, "height_of_its_lowest_C_over_the_outermost_O_ang": 0.58, "its_most_changed_bonds_free_and_adsorbed_ang": {"Ru–C": [[2.158, 2.37], [2.24, 2.168], [2.242, 2.273], [2.211, 2.182]], "C–H": [[1.088, 1.182], [1.098, 1.089], [1.082, 1.08], [1.093, 1.091]], "C–C": [[1.433, 1.486], [1.516, 1.54], [1.419, 1.406], [1.534, 1.521]]}, "largest_move_in_the_slab_but_for_H_ang": {"O": 0.36}, "shortest_distance_to_its_periodic_images_ang": 5.61}, "parts_of_the_energy_eV": {"straining_the_slab": 1.73, "straining_the_adsorbate": 2.11, "between_its_periodic_images_without_the_slab": -0.01, "joining_the_two_in_those_shapes": -4.92}, "rVV10's_term_within_the_whole_eV": -0.51, "bader_charges_e": {"net_on_the_adsorbate's_atoms": 0.15, "at_its_closest_bonds_before_and_after": {"adsorbate C (which had bonds to 2 C, 1 H and 1 Ru)": [-0.11, -0.57], "surface Si (which had bonds to 4 O)": [3.31, 3.27]}}, "dipole_of_the_free_adsorbate_debye": 1.5, "shift_of_the_vacuum_level_on_adsorption_eV": -2.04, "other_relaxed_structures": [{"binding": "Its Ru is bonded to 1 Si of the surface.", "closest_bonds": ["adsorbate Ru (which had bonds to 10 C) to surface Si (which had bonds to 4 O), 2.73 Å"], "energy_from_the_same_zero_eV": -0.95}, {"binding": "No atom of it is within bonding distance of the surface, and it has no ordinary hydrogen bond.", "energy_from_the_same_zero_eV": -0.87}], "structure": {"about": "In Å, from the slab's nearest atom, with z along the outward normal.", "cell_ang": [[12.048, 0.0, 0.0], [-0.184, 12.041, 0.0], [0.0, 0.0, 31.0]], "adsorbate": ["Ru 1.19 1.18 3.54", "C 1.79 3.24 3.89", "C 1.90 2.50 5.10", "C 0.78 1.81 5.63", "C -0.43 1.82 4.92", "C -0.54 2.58 3.71", "C 0.54 3.33 3.23", "H 2.65 3.75 3.48", "H 2.86 2.42 5.59", "H 0.88 1.21 6.52", "H -1.27 1.23 5.26", "H -1.45 2.54 3.13", "H 0.45 3.89 2.31", "C 0.97 -1.76 2.18", "C 1.42 -1.83 3.63", "C 2.30 -0.64 3.96", "C 2.96 0.10 2.93", "C 2.15 0.42 1.81", "C 0.85 -0.30 1.71", "H 1.69 -2.25 1.53", "H 0.01 -2.27 2.03", "H 0.57 -1.85 4.31", "H 1.99 -2.75 3.81", "H 2.80 -0.68 4.92", "H 3.93 0.57 3.07", "H 2.51 1.05 1.00", "H 0.05 0.19 2.43"], "nearest_atoms_of_the_slab": ["Si 0.00 0.00 0.00", "O 0.32 5.61 0.61", "O 2.71 4.74 1.25", "O -0.75 1.50 0.53", "O 0.90 -1.37 -0.63", "H 2.57 3.84 0.93", "O 0.95 1.02 -1.01", "O -1.81 3.81 0.75", "O 2.82 -4.73 0.85", "O -1.56 -0.81 0.06", "O 3.05 -3.01 -1.02", "Si -1.26 5.28 0.22", "Si -2.08 2.28 0.12", "Si 1.92 5.88 0.38", "Si 2.09 -1.83 -1.62", "Si 3.98 -3.96 -0.10", "O 3.12 -0.64 -2.02", "O -3.29 1.14 0.39", "O 5.24 -2.97 0.40", "Si 1.02 1.72 -2.44", "O -2.17 6.38 1.00"]}}, "orbital_levels_from_the_vacuum_eV": {"about": "A thin slab's edges differ from a thick crystal's, and may be those of either face. An empty level within 1.2 eV of the vacuum is left out.", "r²SCAN+rVV10": {"clean_slab_over_the_whole_zone": {"highest_filled": -8.0, "lowest_empty": -2.19}, "free_adsorbate": {"highest_filled": -4.54}, "with_the_adsorbate_on_the_mesh": {"highest_filled": -5.34, "lowest_empty": -2.02, "shares_of_those_on_the_adsorbate": [0.89, 0.97]}}, "HSE06": {"clean_slab_over_the_whole_zone": {"highest_filled": -8.93, "lowest_empty": -2.01}, "free_adsorbate": {"highest_filled": -5.0}, "with_the_adsorbate_on_the_mesh": {"highest_filled": -5.85, "lowest_empty": -1.46, "shares_of_those_on_the_adsorbate": [0.97, 0.97]}}}, "runs_below": "They are those on the slab with its adsorbate, and any that ran out of memory. The references' had like inputs, and are left out with their warnings. The first steps were stopped after six on purpose, which the DFT code can call a failure.", "run_times": ["relaxations with a learned potential, and not DFT (122 atoms): 39 s on one shared H100.", "search for poses with the learned potential PET-MAD-S 1.6.0 and D3, 2 runs (122 atoms): 1,587 to 1,964 s each on 16 vCPUs (AMD EPYC).", "r²SCAN+rVV10 first steps from several poses in the DFT code, 4 runs (122 atoms): 218 to 704 s each on 8 vCPUs (AMD EPYC, Intel Xeon).", "r²SCAN+rVV10 relaxation, 4 runs (122 atoms): 393 to 578 s each on 8 vCPUs (Intel Xeon).", "r²SCAN+rVV10 single point, 3 runs (122 atoms): 217 to 376 s each on 8 vCPUs (AMD EPYC, Intel Xeon).", "rev-vdW-DF2 and RPBE single points (122 atoms): 34 s on 8 vCPUs (AMD EPYC).", "HSE06 single point (122 atoms): 897 s on 8 vCPUs (Intel Xeon).", "run in the DFT code that needed more memory: 716 s on 8 vCPUs (Intel Xeon).", "ωB97M-V single point (122 atoms): 555 s on 16 vCPUs (AMD EPYC)."]}